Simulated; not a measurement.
{"formula": "Ag2HgTeBr2", "space_group": "Cmc2_1", "property": "orbital make-up of the electronic states", "method": {"name": "r²SCAN+rVV10, with Löwdin's projections of the states", "program": "our DFT code", "known_error": "In our tests on 61 crystals, our DFT code and VASP agreed within 0.05 eV on a centre and 1 point on a share nine times in ten, but another choice of orbitals often changes a share by 10 to 60% of itself, and typically moves a centre by 0.1 eV, or by 0.3 for an early metal's d and 0.7 for a metal's p."}, "notes": ["Our DFT code projects the states on free atoms' orbitals, made orthogonal by Löwdin's method, and our own script averages over energy, so counts and shares are approximate.", "A shell's centre is the mean energy of the middle 80% of its filled states, over all its element's atoms, and its marks are the means around their 10% and 90% points. Its count includes its share of the bonds, so a formally empty shell has one too.", "Energies are from the valence-band top, and states are counted down to −12 eV, or −17 for Hg 5d, Te 5s, Te 5p and Br 4p. A shell may have gaps between its marks, so its centre is a mean and needn't be a level. Weight in a distant band can pull a mark far out, and the centre too.", "The shares of the highest filled and the lowest empty state are means over any states that are degenerate with them. Those within 0.3 eV can differ, since a flatter band nearby can outweigh that state.", "These states are calculated without spin–orbit coupling, which would split Br 4p, Hg 5d and Te 5p.", "The remaining notes are on the crystal's structure and ground state.", "r²SCAN+rVV10 puts Cu's and Ag's filled d levels too high, so such a compound's gap is typically 1 to 2 eV too narrow, and can close."], "caution": "Some of these results are doubtful; see the notes after them.", "structure": {"cell": {"a": 15.394, "b": 6.6, "c": 6.597}, "sites": [["Ag", "8b", 0.1685, 0.0978, 0], ["Hg", "4a", 0, 0.4848, 0.3989], ["Te", "4a", 0, 0.1809, 0.1306], ["Br", "8b", 0.1723, 0.2987, 0.6301]], "relaxed_in": "r²SCAN+rVV10", "starting_structure": "a calculated one, made by putting other elements into a structure from the Materials Project or the Crystallography Open Database and relaxing it with the learned potential PET-OMat"}, "values": {"filled_shells": {"Ag 4d": {"electrons_per_atom": 9.9, "centre_eV": -2.84, "lower_mark_eV": -4.0, "upper_mark_eV": -1.3}, "Hg 5d": {"electrons_per_atom": 9.9, "centre_eV": -6.8, "lower_mark_eV": -7.4, "upper_mark_eV": -6.2}, "Te 5s": {"electrons_per_atom": 1.9, "centre_eV": -11.19, "lower_mark_eV": -11.9, "upper_mark_eV": -6.4}, "Te 5p": {"electrons_per_atom": 4.6, "centre_eV": -2.51, "lower_mark_eV": -5.5, "upper_mark_eV": -0.4}, "Br 4p": {"electrons_per_atom": 5.6, "centre_eV": -2.62, "lower_mark_eV": -4.3, "upper_mark_eV": -0.7}}, "shares_within_0.3_eV_of_the_valence_band_top_percent": {"Br 4p": 37, "Ag 4d": 30, "Te 5p": 29, "Hg 5d": 1, "the rest": 4}, "shares_within_0.3_eV_of_the_conduction_band_bottom_percent": {"Te 5p": 38, "Ag 4d": 2, "Br 4p": 1, "Hg 5d": 1, "the rest": 57}, "shares_of_the_highest_filled_state_percent": {"Br 4p": 41, "Ag 4d": 30, "Te 5p": 25, "Hg 5d": 1, "the rest": 3}, "shares_of_the_lowest_empty_state_percent": {"Te 5p": 35, "Ag 4d": 3, "Hg 5d": 1, "Br 4p": 1, "the rest": 60}}, "ground_state": {"method": "r²SCAN+rVV10", "program": "our DFT code", "energy_above_hull_meV_per_atom": 33, "magnetic_order": "none"}, "notes_on_the_results": {"notes": ["The rest of the states lies in shells that aren't named, such as most elements' outer s, or in no orbital, as between the atoms. At the conduction-band bottom it is so large that the named shells are a poor description. Most metals' empty p shells aren't projected on, so their neighbours' counts and shares take in part of that weight.", "The remaining notes are on the crystal's structure and ground state.", "The crystal's relaxation moved far from the starting structure."]}, "run_times": {"this_property": ["Our DFT code, r²SCAN+rVV10 single point with density of states (12 atoms, 4×4×4 k-mesh, 9×9×9 k-mesh for the density of states): 34 s on 16 vCPUs (AMD EPYC)."]}}